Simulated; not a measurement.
{"material": "amorphous Zr₀.₈Al₀.₂O₁.₉ on 4H-SiC", "family": "amorphous insulators on GaN and silicon carbide", "design": {"channel": "4H-SiC", "host": "Zr", "guest": "Al", "share": 0.2, "nitrogen": 0}, "what": "one cell of amorphous Zr₀.₈Al₀.₂O₁.₉", "formula": "Al8Zr32O76", "method": "Quenched from the melt with the learned potential PET-MAD, which also gave the vibrations, and relaxed with its cell in r²SCAN (our DFT code). The gap with vibrations is from one snapshot, so its difference from the gap at rest is noisy. A gap is at Γ. It passes over one filled level for every 20 anions, and up to as many empty ones that are spread over fewer than ten atoms. The optical permittivity is from r²SCAN in VASP.", "check_against_measurements": {"summary": "Barriers for holes were compared with 18 photoemission values from three groups, mostly of simple oxides on GaN. A change of insulator within one group's values was 0.63 eV off, against 1.03 eV for predicting no change, but among the metal oxides alone it was hardly better than predicting no change. Barriers for electrons failed the same check (1.6 eV off, no better than no change), and oxynitrides, the interface's own dipole and the other properties are unchecked.", "properties": {"barrier for holes": {"bar": "missed, with an error in a change of 0.63 eV, where 0.5 was allowed and predicting no change gives 1.03", "least_change_taken_as_resolved": "0.65 eV"}}, "failed": {"barrier for electrons": "an error in a change of 1.63 eV, against a bar of 0.50 and 1.60 for predicting no change"}}, "known_limit": "Against 12 measured cases on GaN and SiC, ten of this method's conduction edges were within about 0.8 eV, as often high as low. MgO's was about 3 eV too low, and that of an oxide of Al and Ti 1.5 eV too high. So a change in the barrier for electrons between insulators was no better than predicting none.", "caveats": ["By our own rule, a cell is partly crystallised if its cations' strongest Bragg peak is over half a perfect crystal's. Glassy ones have 0.15 to 0.4 of it, and some lie between.", "The hybrid's gaps of these glasses can miss those of real films by about 2 eV either way. Silica's is 9.9 eV against a measured 8.9 (Afanas'ev and Stesmans, 2000), and MgO's barriers on GaN are 2.3 eV for holes and 0.1 for electrons, against a measured 1.2 and 2.8 (Supardan and colleagues, 2019)."], "quench_ps": 14.1, "partly_crystallised": false, "density_g_cm3": 4.716, "optical_permittivity_zz": 4.06, "gap_ev": {"r2scan": 4.282, "hse06": 5.377, "dielectric_dependent_pbe0": 6.112, "dielectric_dependent_pbe0_with_vibrations": 5.943}, "cations": {"Al": {"anions_around": 4.25, "median_bond_angstrom": 1.783}, "Zr": {"anions_around": 6.469, "median_bond_angstrom": 2.126}}, "largest_force_left_ev_angstrom": 0.011, "structure_from_learned_potential": {"lattice_angstrom": [[11.524, 0.0, 0.0], [0.0, 11.524, 0.0], [0.0, 0.0, 11.524]], "sites_fractional": [["Al", 0.674, 0.6622, 0.6196], ["O", 0.0848, 0.022, 0.0671], ["O", 0.567, 0.8553, 0.8094], ["O", 0.1576, 0.4032, 0.0948], ["O", 0.817, 0.6838, 0.9567], ["O", 0.5066, 0.0463, 0.7221], ["Zr", 0.2317, 0.4711, 0.2453], ["Al", 0.546, 0.4119, 0.5807], ["O", 0.7892, 0.3115, 0.7419], ["Zr", 0.7411, 0.1921, 0.1369], ["O", 0.4483, 0.7725, 0.0179], ["O", 0.7137, 0.5295, 0.2639], ["Zr", 0.0511, 0.3912, 0.4459], ["Zr", 0.1581, 0.0698, 0.2321], ["O", 0.231, 0.4174, 0.4205], ["O", 0.9922, 0.119, 0.8248], ["O", 0.9203, 0.1948, 0.0853], ["Zr", 0.5992, 0.0927, 0.3686], ["O", 0.2287, 0.6308, 0.3379], ["O", 0.5014, 0.624, 0.8346], ["Zr", 0.1239, 0.5548, 0.9993], ["Al", 0.3368, 0.789, 0.9048], ["O", 0.9186, 0.2871, 0.3344], ["O", 0.7322, 0.7013, 0.7568], ["Al", 0.9039, 0.7568, 0.0604], ["Zr", 0.8285, 0.4313, 0.6295], ["O", 0.0242, 0.3732, 0.655], ["O", 0.1153, 0.2323, 0.2422], ["O", 0.5548, 0.05, 0.1956], ["O", 0.4359, 0.5035, 0.5078], ["O", 0.5641, 0.6617, 0.3693], ["O", 0.9143, 0.5865, 0.6664], ["O", 0.4704, 0.3902, 0.7455], ["O", 0.1561, 0.8689, 0.2039], ["Zr", 0.4705, 0.8835, 0.6616], ["Zr", 0.5455, 0.8826, 0.1359], ["O", 0.5614, 0.7559, 0.5773], ["O", 0.3244, 0.9783, 0.5944], ["O", 0.9029, 0.7828, 0.3721], ["Zr", 0.4383, 0.1493, 0.0636], ["Zr", 0.627, 0.0106, 0.8779], ["O", 0.8975, 0.9048, 0.0997], ["Zr", 0.63, 0.7162, 0.9098], ["O", 0.269, 0.5642, 0.6757], ["O", 0.5865, 0.2574, 0.0625], ["O", 0.9007, 0.8247, 0.6356], ["Zr", 0.0952, 0.5319, 0.7185], ["Al", 0.1326, 0.8701, 0.0527], ["O", 0.3345, 0.8126, 0.7488], ["O", 0.347, 0.7527, 0.4935], ["Al", 0.3704, 0.0273, 0.4574], ["Zr", 0.2465, 0.8072, 0.3332], ["Zr", 0.0845, 0.1928, 0.6713], ["Zr", 0.8672, 0.9203, 0.2665], ["O", 0.6862, 0.8529, 0.2696], ["Zr", 0.9649, 0.7024, 0.5222], ["O", 0.422, 0.8146, 0.2741], ["O", 0.7487, 0.024, 0.7454], ["Zr", 0.9368, 0.0546, 0.9782], ["Zr", 0.9073, 0.7175, 0.7978], ["Zr", 0.741, 0.6914, 0.3301], ["O", 0.5567, 0.2573, 0.6059], ["Zr", 0.8973, 0.1437, 0.4349], ["O", 0.4241, 0.4991, 0.2418], ["O", 0.7738, 0.6735, 0.5034], ["O", 0.7854, 0.2936, 0.5187], ["O", 0.0926, 0.56, 0.5291], ["O", 0.2381, 0.8858, 0.9528], ["O", 0.9915, 0.0226, 0.3431], ["O", 0.6066, 0.417, 0.4318], ["O", 0.4362, 0.4528, 0.9808], ["O", 0.0937, 0.9984, 0.658], ["O", 0.3068, 0.1183, 0.1594], ["O", 0.1214, 0.8014, 0.4795], ["O", 0.7866, 0.0749, 0.2693], ["O", 0.6609, 0.5062, 0.6347], ["Zr", 0.1916, 0.8581, 0.6325], ["O", 0.7039, 0.4553, 0.9477], ["O", 0.2518, 0.5998, 0.1265], ["Zr", 0.5768, 0.3515, 0.9102], ["Zr", 0.7132, 0.1806, 0.6567], ["O", 0.0526, 0.7375, 0.0324], ["O", 0.7539, 0.0806, 0.9933], ["O", 0.8886, 0.477, 0.458], ["O", 0.802, 0.3626, 0.1628], ["O", 0.9566, 0.4956, 0.0644], ["O", 0.9055, 0.1274, 0.614], ["O", 0.2549, 0.9901, 0.3675], ["O", 0.2541, 0.2126, 0.6913], ["O", 0.2895, 0.6431, 0.9255], ["O", 0.189, 0.4579, 0.8561], ["O", 0.6639, 0.8671, 0.0082], ["O", 0.4857, 0.0025, 0.9923], ["O", 0.0644, 0.2165, 0.4963], ["Zr", 0.9977, 0.3415, 0.1624], ["Zr", 0.7595, 0.3817, 0.3517], ["O", 0.4473, 0.1495, 0.4186], ["O", 0.0114, 0.5887, 0.8612], ["O", 0.8413, 0.6849, 0.178], ["O", 0.6599, 0.2434, 0.2955], ["Zr", 0.3625, 0.5179, 0.8187], ["O", 0.6124, 0.1977, 0.8261], ["Zr", 0.9184, 0.9799, 0.7118], ["Zr", 0.2759, 0.5763, 0.4998], ["Zr", 0.4262, 0.2039, 0.7335], ["Al", 0.5132, 0.5169, 0.3666], ["O", 0.608, 0.6284, 0.0754], ["O", 0.4038, 0.2237, 0.907], ["O", 0.0862, 0.7261, 0.6986], ["O", 0.5012, 0.9361, 0.46], ["Al", 0.4886, 0.7832, 0.4265], ["O", 0.9254, 0.8901, 0.8663], ["O", 0.7272, 0.0793, 0.4904], ["Zr", 0.7788, 0.5308, 0.0885], ["Zr", 0.4281, 0.5965, 0.0784], ["O", 0.055, 0.4642, 0.2855]]}, "structure_after_r2scan": {"lattice_angstrom": [[11.372, -0.119, -0.075], [-0.119, 11.609, 0.209], [-0.075, 0.209, 11.609]], "sites_fractional": [["Al", 0.6769, 0.6643, 0.6196], ["O", 0.0872, 0.0226, 0.0619], ["O", 0.5656, 0.8565, 0.8092], ["O", 0.1598, 0.4067, 0.1005], ["O", 0.8171, 0.6838, 0.9579], ["O", 0.5075, 0.0472, 0.7162], ["Zr", 0.2313, 0.4786, 0.2497], ["Al", 0.5429, 0.4144, 0.5821], ["O", 0.786, 0.3108, 0.7391], ["Zr", 0.7393, 0.1889, 0.1383], ["O", 0.4484, 0.7689, 0.0178], ["O", 0.7069, 0.5261, 0.2627], ["Zr", 0.0481, 0.396, 0.4488], ["Zr", 0.1573, 0.069, 0.2285], ["O", 0.2282, 0.4233, 0.4257], ["O", 0.9894, 0.1207, 0.8257], ["O", 0.9196, 0.1932, 0.0867], ["Zr", 0.599, 0.0889, 0.367], ["O", 0.2254, 0.6348, 0.3377], ["O", 0.5001, 0.6238, 0.8375], ["Zr", 0.1235, 0.5547, 0.0001], ["Al", 0.3363, 0.7866, 0.9033], ["O", 0.9177, 0.2879, 0.3375], ["O", 0.7327, 0.702, 0.7567], ["Al", 0.9029, 0.7592, 0.0606], ["Zr", 0.8263, 0.432, 0.6255], ["O", 0.0211, 0.3752, 0.6552], ["O", 0.1144, 0.2279, 0.242], ["O", 0.5617, 0.0483, 0.1917], ["O", 0.4361, 0.5065, 0.5065], ["O", 0.5681, 0.6632, 0.3708], ["O", 0.9113, 0.587, 0.6675], ["O", 0.4699, 0.3911, 0.7459], ["O", 0.1583, 0.8686, 0.2003], ["Zr", 0.4729, 0.884, 0.6587], ["Zr", 0.5466, 0.8819, 0.1341], ["O", 0.5656, 0.76, 0.5772], ["O", 0.3244, 0.9746, 0.5889], ["O", 0.9095, 0.7808, 0.3678], ["Zr", 0.4393, 0.1459, 0.0605], ["Zr", 0.6247, 0.0109, 0.8786], ["O", 0.8981, 0.9045, 0.1016], ["Zr", 0.6312, 0.7176, 0.9085], ["O", 0.2689, 0.5614, 0.6759], ["O", 0.5876, 0.2563, 0.0605], ["O", 0.9058, 0.8277, 0.6365], ["Zr", 0.0925, 0.5317, 0.7206], ["Al", 0.1342, 0.8714, 0.0498], ["O", 0.3342, 0.8132, 0.7477], ["O", 0.3535, 0.7491, 0.4876], ["Al", 0.3701, 0.0279, 0.4536], ["Zr", 0.2493, 0.8091, 0.3329], ["Zr", 0.0802, 0.1959, 0.6752], ["Zr", 0.8695, 0.9204, 0.2671], ["O", 0.6913, 0.8462, 0.2665], ["Zr", 0.9664, 0.7055, 0.5251], ["O", 0.4264, 0.8188, 0.273], ["O", 0.7477, 0.0256, 0.7494], ["Zr", 0.9339, 0.0575, 0.9793], ["Zr", 0.9096, 0.7159, 0.7999], ["Zr", 0.7465, 0.6847, 0.3283], ["O", 0.5524, 0.2606, 0.6081], ["Zr", 0.8995, 0.142, 0.4358], ["O", 0.4246, 0.503, 0.2425], ["O", 0.7764, 0.6789, 0.5039], ["O", 0.785, 0.2932, 0.5193], ["O", 0.0901, 0.5641, 0.5301], ["O", 0.2389, 0.883, 0.9482], ["O", 0.9929, 0.0235, 0.3468], ["O", 0.6056, 0.4164, 0.4346], ["O", 0.4382, 0.4484, 0.9802], ["O", 0.0933, 0.0022, 0.6648], ["O", 0.3078, 0.1182, 0.1582], ["O", 0.1269, 0.8043, 0.4846], ["O", 0.7862, 0.0729, 0.2745], ["O", 0.6602, 0.5092, 0.6337], ["Zr", 0.1866, 0.8637, 0.6383], ["O", 0.7062, 0.4546, 0.9464], ["O", 0.2523, 0.6046, 0.1259], ["Zr", 0.5785, 0.3507, 0.907], ["Zr", 0.7103, 0.1806, 0.6551], ["O", 0.0515, 0.7393, 0.0294], ["O", 0.7506, 0.0805, 0.9963], ["O", 0.8835, 0.481, 0.4539], ["O", 0.8013, 0.3603, 0.1642], ["O", 0.9571, 0.4952, 0.0662], ["O", 0.904, 0.1267, 0.6155], ["O", 0.255, 0.9892, 0.3632], ["O", 0.2529, 0.2129, 0.6926], ["O", 0.2896, 0.6397, 0.9225], ["O", 0.1862, 0.4572, 0.8598], ["O", 0.665, 0.8652, 0.0079], ["O", 0.4834, 0.9992, 0.9934], ["O", 0.0632, 0.2221, 0.5], ["Zr", 0.9979, 0.3396, 0.165], ["Zr", 0.7551, 0.3779, 0.3509], ["O", 0.4487, 0.1498, 0.4133], ["O", 0.0083, 0.5843, 0.862], ["O", 0.8434, 0.6795, 0.1769], ["O", 0.6575, 0.2413, 0.2942], ["Zr", 0.3613, 0.5136, 0.8206], ["O", 0.6098, 0.1952, 0.828], ["Zr", 0.9159, 0.9786, 0.7152], ["Zr", 0.2761, 0.5812, 0.502], ["Zr", 0.4256, 0.2025, 0.7344], ["Al", 0.5156, 0.519, 0.3664], ["O", 0.6095, 0.6228, 0.0702], ["O", 0.4024, 0.2218, 0.9059], ["O", 0.0874, 0.7228, 0.7019], ["O", 0.502, 0.9371, 0.4566], ["Al", 0.4956, 0.7842, 0.4254], ["O", 0.9247, 0.888, 0.8684], ["O", 0.7245, 0.0809, 0.4928], ["Zr", 0.7785, 0.5282, 0.0886], ["Zr", 0.4295, 0.5918, 0.0734], ["O", 0.0539, 0.4618, 0.2854]]}, "run_times": ["r²SCAN and HSE06 on the channel's crystal in our DFT code (8 atoms): 8 s on 16 vCPUs (Intel Xeon).", "melt, quench and vibrations of the glass with PET-MAD, 6 runs (116 atoms): 927 to 3,151 s each on 4 vCPUs (AMD EPYC, Intel Xeon).", "r²SCAN relaxation of the glass in our DFT code, 6 runs (116 atoms): 116 to 660 s each on 16 vCPUs (AMD EPYC, Intel Xeon).", "levels of the glass in our DFT code, once with HSE06 and twice with dielectric-dependent PBE0, 6 runs (116 atoms): 345 to 671 s each on 16 vCPUs (AMD EPYC, Intel Xeon).", "melt and quench of the insulator on the channel with PET-MAD, 10 runs (267 atoms): 910 to 1,683 s each on 16 vCPUs (AMD EPYC, Intel Xeon).", "r²SCAN relaxation of the stack in our DFT code, 10 runs (363 atoms): 158 to 674 s each on 16 vCPUs (AMD EPYC, Intel Xeon)."]}